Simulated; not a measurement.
{"material": "amorphous Y₀.₇Hf₀.₃O₁.₆₅ on 4H-SiC", "family": "amorphous insulators on GaN and silicon carbide", "design": {"channel": "4H-SiC", "host": "Y", "guest": "Hf", "share": 0.3, "nitrogen": 0}, "what": "one periodic stack of amorphous Y₀.₇Hf₀.₃O₁.₆₅ and 4H-SiC(0001), with two interfaces", "formula": "Hf10Y24C120H24O68Si120", "method": "Quenched from the melt with the learned potential PET-MAD, and partly relaxed in r²SCAN with the channel's inner planes held. The barriers use this stack's line-up, HSE06 edges for the channel, and dielectric-dependent PBE0 edges for the vibrating glass. The channel is two mirrored halves, whose backs are capped with hydrogen and face each other across a gap.", "check_against_measurements": {"summary": "Barriers for holes were compared with 18 photoemission values from three groups, mostly of simple oxides on GaN. A change of insulator within one group's values was 0.63 eV off, against 1.03 eV for predicting no change, but among the metal oxides alone it was hardly better than predicting no change. Barriers for electrons failed the same check (1.6 eV off, no better than no change), and oxynitrides, the interface's own dipole and the other properties are unchecked.", "properties": {"barrier for holes": {"bar": "missed, with an error in a change of 0.63 eV, where 0.5 was allowed and predicting no change gives 1.03", "least_change_taken_as_resolved": "0.65 eV"}}, "failed": {"barrier for electrons": "an error in a change of 1.63 eV, against a bar of 0.50 and 1.60 for predicting no change"}}, "known_limit": "Against 12 measured cases on GaN and SiC, ten of this method's conduction edges were within about 0.8 eV, as often high as low. MgO's was about 3 eV too low, and that of an oxide of Al and Ti 1.5 eV too high. So a change in the barrier for electrons between insulators was no better than predicting none.", "caveats": ["By our own rule, a cell is partly crystallised if its cations' strongest Bragg peak is over half a perfect crystal's. Glassy ones have 0.15 to 0.4 of it, and some lie between.", "The hybrid's gaps of these glasses can miss those of real films by about 2 eV either way. Silica's is 9.9 eV against a measured 8.9 (Afanas'ev and Stesmans, 2000), and MgO's barriers on GaN are 2.3 eV for holes and 0.1 for electrons, against a measured 1.2 and 2.8 (Supardan and colleagues, 2019)."], "quench_ps": 13.8, "partly_crystallised": false, "strongest_bragg_peak_of_the_cations": 0.327, "barriers_ev": {"electrons": 1.027, "holes": 1.728}, "r2scan_gap_at_one_k_point_ev": 1.175, "largest_force_left_ev_angstrom": 0.072, "structure_from_learned_potential": {"lattice_angstrom": [[9.228, 5.328, 0.0], [-9.228, 5.328, 0.0], [0.0, 0.0, 44.932]], "sites_fractional": [["Si", 0.9981, 0.5021, 0.6103], ["Si", 0.1612, 0.8309, 0.6073], ["Si", 0.997, 0.9962, 0.6101], ["Si", 0.1652, 0.3358, 0.6112], ["Si", 0.3295, 0.6698, 0.6104], ["Si", 0.3301, 0.1698, 0.61], ["Si", 0.499, 0.5056, 0.6127], ["Si", 0.6639, 0.8402, 0.6087], ["Si", 0.4976, 0.9999, 0.6098], ["Si", 0.667, 0.3363, 0.6129], ["Si", 0.8308, 0.6672, 0.6096], ["Si", 0.8354, 0.1676, 0.6112], ["C", 0.1634, 0.6658, 0.5952], ["C", 0.3315, 0.0024, 0.5963], ["C", 0.1639, 0.1675, 0.5966], ["C", 0.3328, 0.5022, 0.5972], ["C", 0.4956, 0.8351, 0.5953], ["C", 0.4996, 0.3371, 0.5982], ["C", 0.6638, 0.6693, 0.5968], ["C", 0.8343, 0.0029, 0.5957], ["C", 0.6664, 0.168, 0.5978], ["C", 0.8306, 0.4998, 0.5964], ["C", 0.9963, 0.8321, 0.5948], ["C", 0.9991, 0.3353, 0.5966], ["Si", 0.1659, 0.6658, 0.5535], ["Si", 0.3334, 0.0008, 0.5538], ["Si", 0.1662, 0.167, 0.5542], ["Si", 0.3335, 0.5003, 0.5546], ["Si", 0.499, 0.8336, 0.5536], ["Si", 0.5002, 0.3345, 0.5548], ["Si", 0.6656, 0.6666, 0.5543], ["Si", 0.8338, 0.0009, 0.5539], ["Si", 0.6669, 0.1671, 0.5547], ["Si", 0.8326, 0.4995, 0.5542], ["Si", 0.9989, 0.8329, 0.5533], ["Si", 0.9998, 0.3336, 0.5543], ["C", 0.1667, 0.5, 0.54], ["C", 0.3333, 0.8333, 0.54], ["C", 0.1667, 1.0, 0.54], ["C", 0.3333, 0.3333, 0.54], ["C", 0.5, 0.6667, 0.54], ["C", 0.5, 0.1667, 0.54], ["C", 0.6667, 0.5, 0.54], ["C", 0.8333, 0.8333, 0.54], ["C", 0.6667, 1.0, 0.54], ["C", 0.8333, 0.3333, 0.54], ["C", 0.0, 0.6667, 0.54], ["C", 0.0, 0.1667, 0.54], ["Si", 0.1667, 0.5, 0.4978], ["Si", 0.3333, 0.8333, 0.4978], ["Si", 0.1667, 1.0, 0.4978], ["Si", 0.3333, 0.3333, 0.4978], ["Si", 0.5, 0.6667, 0.4978], ["Si", 0.5, 0.1667, 0.4978], ["Si", 0.6667, 0.5, 0.4978], ["Si", 0.8333, 0.8333, 0.4978], ["Si", 0.6667, 1.0, 0.4978], ["Si", 0.8333, 0.3333, 0.4978], ["Si", 0.0, 0.6667, 0.4978], ["Si", 0.0, 0.1667, 0.4978], ["C", 0.1667, 0.6667, 0.4838], ["C", 0.3333, 0.0, 0.4838], ["C", 0.1667, 0.1667, 0.4838], ["C", 0.3333, 0.5, 0.4838], ["C", 0.5, 0.8333, 0.4838], ["C", 0.5, 0.3333, 0.4838], ["C", 0.6667, 0.6667, 0.4838], ["C", 0.8333, 0.0, 0.4838], ["C", 0.6667, 0.1667, 0.4838], ["C", 0.8333, 0.5, 0.4838], ["C", 0.0, 0.8333, 0.4838], ["C", 0.0, 0.3333, 0.4838], ["Si", 0.1667, 0.6667, 0.4418], ["Si", 0.3333, 0.0, 0.4418], ["Si", 0.1667, 0.1667, 0.4418], ["Si", 0.3333, 0.5, 0.4418], ["Si", 0.5, 0.8333, 0.4418], ["Si", 0.5, 0.3333, 0.4418], ["Si", 0.6667, 0.6667, 0.4418], ["Si", 0.8333, 0.0, 0.4418], ["Si", 0.6667, 0.1667, 0.4418], ["Si", 0.8333, 0.5, 0.4418], ["Si", 0.0, 0.8333, 0.4418], ["Si", 0.0, 0.3333, 0.4418], ["C", 1.0, 0.5, 0.4279], ["C", 0.1667, 0.8333, 0.4279], ["C", 0.0, 0.0, 0.4279], ["C", 0.1667, 0.3333, 0.4279], ["C", 0.3333, 0.6667, 0.4279], ["C", 0.3333, 0.1667, 0.4279], ["C", 0.5, 0.5, 0.4279], ["C", 0.6667, 0.8333, 0.4279], ["C", 0.5, 1.0, 0.4279], ["C", 0.6667, 0.3333, 0.4279], ["C", 0.8333, 0.6667, 0.4279], ["C", 0.8333, 0.1667, 0.4279], ["Si", 1.0, 0.5, 0.3858], ["Si", 0.1667, 0.8333, 0.3858], ["Si", 0.0, 0.0, 0.3858], ["Si", 0.1667, 0.3333, 0.3858], ["Si", 0.3333, 0.6667, 0.3858], ["Si", 0.3333, 0.1667, 0.3858], ["Si", 0.5, 0.5, 0.3858], ["Si", 0.6667, 0.8333, 0.3858], ["Si", 0.5, 1.0, 0.3858], ["Si", 0.6667, 0.3333, 0.3858], ["Si", 0.8333, 0.6667, 0.3858], ["Si", 0.8333, 0.1667, 0.3858], ["C", 0.1667, 0.6667, 0.3717], ["C", 0.3333, 0.0, 0.3717], ["C", 0.1667, 0.1667, 0.3717], ["C", 0.3333, 0.5, 0.3717], ["C", 0.5, 0.8333, 0.3717], ["C", 0.5, 0.3333, 0.3717], ["C", 0.6667, 0.6667, 0.3717], ["C", 0.8333, 0.0, 0.3717], ["C", 0.6667, 0.1667, 0.3717], ["C", 0.8333, 0.5, 0.3717], ["C", 0.0, 0.8333, 0.3717], ["C", 0.0, 0.3333, 0.3717], ["H", 0.1667, 0.6667, 0.3479], ["H", 0.3333, 0.0, 0.3479], ["H", 0.1667, 0.1667, 0.3479], ["H", 0.3333, 0.5, 0.3479], ["H", 0.5, 0.8333, 0.3479], ["H", 0.5, 0.3333, 0.3479], ["H", 0.6667, 0.6667, 0.3479], ["H", 0.8333, 0.0, 0.3479], ["H", 0.6667, 0.1667, 0.3479], ["H", 0.8333, 0.5, 0.3479], ["H", 0.0, 0.8333, 0.3479], ["H", 0.0, 0.3333, 0.3479], ["Si", 0.0032, 0.4993, 0.9987], ["Si", 0.1663, 0.8314, 0.0001], ["Si", 0.0021, 0.9997, 0.9996], ["Si", 0.1706, 0.3326, 0.9993], ["Si", 0.3346, 0.6712, 0.0002], ["Si", 0.3356, 0.1669, 0.9984], ["Si", 0.5003, 0.5023, 0.9997], ["Si", 0.6701, 0.8374, 1.0], ["Si", 0.5028, 0.0033, 0.0027], ["Si", 0.6688, 0.3352, 0.998], ["Si", 0.8315, 0.6669, 0.9995], ["Si", 0.8397, 0.1696, 0.0004], ["C", 0.1673, 0.6668, 0.0143], ["C", 0.3333, 0.9998, 0.0141], ["C", 0.1682, 0.1655, 0.0137], ["C", 0.3344, 0.5027, 0.0139], ["C", 0.5032, 0.8351, 0.0145], ["C", 0.5018, 0.335, 0.0131], ["C", 0.6672, 0.6692, 0.0141], ["C", 0.8361, 0.0012, 0.0141], ["C", 0.6713, 0.1702, 0.014], ["C", 0.8354, 0.5017, 0.013], ["C", 0.9997, 0.8328, 0.014], ["C", 0.0043, 0.3346, 0.0143], ["Si", 0.1663, 0.6662, 0.0559], ["Si", 0.3334, 0.0001, 0.056], ["Si", 0.1669, 0.1664, 0.0556], ["Si", 0.3332, 0.5002, 0.0557], ["Si", 0.5006, 0.8336, 0.0564], ["Si", 0.5003, 0.3337, 0.0553], ["Si", 0.6668, 0.667, 0.0559], ["Si", 0.8341, 0.0002, 0.056], ["Si", 0.6673, 0.1675, 0.056], ["Si", 0.8337, 0.5003, 0.0552], ["Si", 0.9998, 0.8331, 0.0558], ["Si", 0.0009, 0.3337, 0.0558], ["C", 0.1667, 0.5, 0.0699], ["C", 0.3333, 0.8333, 0.0699], ["C", 0.1667, 1.0, 0.0699], ["C", 0.3333, 0.3333, 0.0699], ["C", 0.5, 0.6667, 0.0699], ["C", 0.5, 0.1667, 0.0699], ["C", 0.6667, 0.5, 0.0699], ["C", 0.8333, 0.8333, 0.0699], ["C", 0.6667, 1.0, 0.0699], ["C", 0.8333, 0.3333, 0.0699], ["C", 0.0, 0.6667, 0.0699], ["C", 0.0, 0.1667, 0.0699], ["Si", 0.1667, 0.5, 0.1121], ["Si", 0.3333, 0.8333, 0.1121], ["Si", 0.1667, 1.0, 0.1121], ["Si", 0.3333, 0.3333, 0.1121], ["Si", 0.5, 0.6667, 0.1121], ["Si", 0.5, 0.1667, 0.1121], ["Si", 0.6667, 0.5, 0.1121], ["Si", 0.8333, 0.8333, 0.1121], ["Si", 0.6667, 1.0, 0.1121], ["Si", 0.8333, 0.3333, 0.1121], ["Si", 0.0, 0.6667, 0.1121], ["Si", 0.0, 0.1667, 0.1121], ["C", 0.1667, 0.6667, 0.1261], ["C", 0.3333, 0.0, 0.1261], ["C", 0.1667, 0.1667, 0.1261], ["C", 0.3333, 0.5, 0.1261], ["C", 0.5, 0.8333, 0.1261], ["C", 0.5, 0.3333, 0.1261], ["C", 0.6667, 0.6667, 0.1261], ["C", 0.8333, 0.0, 0.1261], ["C", 0.6667, 0.1667, 0.1261], ["C", 0.8333, 0.5, 0.1261], ["C", 0.0, 0.8333, 0.1261], ["C", 0.0, 0.3333, 0.1261], ["Si", 0.1667, 0.6667, 0.1681], ["Si", 0.3333, 0.0, 0.1681], ["Si", 0.1667, 0.1667, 0.1681], ["Si", 0.3333, 0.5, 0.1681], ["Si", 0.5, 0.8333, 0.1681], ["Si", 0.5, 0.3333, 0.1681], ["Si", 0.6667, 0.6667, 0.1681], ["Si", 0.8333, 0.0, 0.1681], ["Si", 0.6667, 0.1667, 0.1681], ["Si", 0.8333, 0.5, 0.1681], ["Si", 0.0, 0.8333, 0.1681], ["Si", 0.0, 0.3333, 0.1681], ["C", 1.0, 0.5, 0.182], ["C", 0.1667, 0.8333, 0.182], ["C", 0.0, 0.0, 0.182], ["C", 0.1667, 0.3333, 0.182], ["C", 0.3333, 0.6667, 0.182], ["C", 0.3333, 0.1667, 0.182], ["C", 0.5, 0.5, 0.182], ["C", 0.6667, 0.8333, 0.182], ["C", 0.5, 1.0, 0.182], ["C", 0.6667, 0.3333, 0.182], ["C", 0.8333, 0.6667, 0.182], ["C", 0.8333, 0.1667, 0.182], ["Si", 1.0, 0.5, 0.2241], ["Si", 0.1667, 0.8333, 0.2241], ["Si", 0.0, 0.0, 0.2241], ["Si", 0.1667, 0.3333, 0.2241], ["Si", 0.3333, 0.6667, 0.2241], ["Si", 0.3333, 0.1667, 0.2241], ["Si", 0.5, 0.5, 0.2241], ["Si", 0.6667, 0.8333, 0.2241], ["Si", 0.5, 1.0, 0.2241], ["Si", 0.6667, 0.3333, 0.2241], ["Si", 0.8333, 0.6667, 0.2241], ["Si", 0.8333, 0.1667, 0.2241], ["C", 0.1667, 0.6667, 0.2382], ["C", 0.3333, 0.0, 0.2382], ["C", 0.1667, 0.1667, 0.2382], ["C", 0.3333, 0.5, 0.2382], ["C", 0.5, 0.8333, 0.2382], ["C", 0.5, 0.3333, 0.2382], ["C", 0.6667, 0.6667, 0.2382], ["C", 0.8333, 0.0, 0.2382], ["C", 0.6667, 0.1667, 0.2382], ["C", 0.8333, 0.5, 0.2382], ["C", 0.0, 0.8333, 0.2382], ["C", 0.0, 0.3333, 0.2382], ["H", 0.1667, 0.6667, 0.262], ["H", 0.3333, 0.0, 0.262], ["H", 0.1667, 0.1667, 0.262], ["H", 0.3333, 0.5, 0.262], ["H", 0.5, 0.8333, 0.262], ["H", 0.5, 0.3333, 0.262], ["H", 0.6667, 0.6667, 0.262], ["H", 0.8333, 0.0, 0.262], ["H", 0.6667, 0.1667, 0.262], ["H", 0.8333, 0.5, 0.262], ["H", 0.0, 0.8333, 0.262], ["H", 0.0, 0.3333, 0.262], ["O", 0.1641, 0.3361, 0.6476], ["O", 0.8442, 0.1712, 0.6481], ["O", 0.6072, 0.6645, 0.8531], ["Y", 0.4682, 0.7363, 0.7461], ["Y", 0.5055, 0.3423, 0.6821], ["Y", 0.9932, 0.6874, 0.6792], ["Y", 0.5748, 0.1404, 0.8713], ["O", 0.9789, 0.632, 0.8473], ["O", 0.0321, 0.163, 0.9123], ["O", 0.4263, 0.1394, 0.77], ["O", 0.5663, 0.9616, 0.8421], ["O", 0.8427, 0.7137, 0.7089], ["O", 0.9815, 0.6793, 0.9036], ["O", 0.8304, 0.8353, 0.9138], ["O", 0.0212, 0.3039, 0.7042], ["O", 0.7016, 0.0732, 0.9157], ["Y", 0.632, 0.9799, 0.683], ["Hf", 0.8616, 0.0341, 0.9315], ["O", 0.0105, 0.4898, 0.963], ["O", 0.3413, 0.691, 0.9642], ["O", 0.5062, 0.7185, 0.9141], ["Y", 0.4183, 0.9604, 0.8036], ["O", 0.6786, 0.3302, 0.9625], ["Y", 0.8371, 0.0136, 0.7461], ["O", 0.7875, 0.3357, 0.8792], ["Hf", 0.7448, 0.6067, 0.7475], ["Y", 0.0548, 0.1431, 0.6799], ["O", 0.5176, 0.7189, 0.6983], ["Hf", 0.8877, 0.3406, 0.6786], ["O", 0.3709, 0.3935, 0.8342], ["Y", 0.4811, 0.3353, 0.799], ["O", 0.8963, 0.7969, 0.8221], ["O", 0.4087, 0.912, 0.8953], ["O", 0.1527, 0.9638, 0.9077], ["Y", 0.2331, 0.0106, 0.7408], ["O", 0.1075, 0.5863, 0.7974], ["Y", 0.3123, 0.5315, 0.6799], ["O", 0.7069, 0.2005, 0.6972], ["O", 0.2103, 0.8621, 0.7742], ["Y", 0.7179, 0.7468, 0.676], ["O", 0.178, 0.8716, 0.701], ["O", 0.4365, 0.2373, 0.885], ["Hf", 0.0086, 0.8172, 0.9352], ["O", 0.2325, 0.8941, 0.8317], ["Y", 0.0079, 0.4925, 0.7532], ["Y", 0.1905, 0.8201, 0.8767], ["Hf", 0.3145, 0.9898, 0.6684], ["O", 0.6599, 0.8602, 0.6442], ["O", 0.926, 0.6449, 0.7668], ["Y", 0.2459, 0.1888, 0.9227], ["O", 0.3008, 0.3311, 0.7009], ["O", 0.3348, 0.1588, 0.9631], ["O", 0.4835, 0.9924, 0.6475], ["O", 0.0396, 0.4378, 0.907], ["Y", 0.2238, 0.4681, 0.8085], ["O", 0.9934, 0.5057, 0.6471], ["O", 0.6979, 0.7738, 0.7543], ["O", 0.3252, 0.1632, 0.648], ["O", 0.6438, 0.5498, 0.7884], ["Y", 0.8287, 0.6997, 0.8682], ["O", 0.6704, 0.3412, 0.6494], ["Y", 0.8089, 0.2119, 0.8085], ["O", 0.7817, 0.0116, 0.7927], ["Y", 0.4677, 0.7612, 0.8663], ["Y", 0.6829, 0.771, 0.8063], ["O", 0.5802, 0.2034, 0.823], ["O", 0.1553, 0.8251, 0.9642], ["O", 0.1573, 0.8285, 0.6438], ["Hf", 0.9998, 0.4675, 0.8658], ["O", 0.6527, 0.5424, 0.9003], ["O", 0.8309, 0.6697, 0.646], ["O", 0.5067, 0.5192, 0.9637], ["Hf", 0.6402, 0.659, 0.9335], ["Hf", 0.051, 0.7405, 0.8052], ["O", 0.5025, 0.514, 0.6504], ["O", 0.3218, 0.6745, 0.6461], ["O", 0.7914, 0.3114, 0.7682], ["O", 0.9938, 0.9899, 0.9629], ["O", 0.8495, 0.1692, 0.9643], ["Y", 0.2255, 0.5038, 0.9328], ["O", 0.1847, 0.3325, 0.9635], ["O", 0.6709, 0.8467, 0.963], ["O", 0.3296, 0.3818, 0.7732], ["Y", 0.8314, 0.3329, 0.9304], ["O", 0.4152, 0.1219, 0.7037], ["O", 0.5877, 0.9721, 0.7368], ["Y", 0.4975, 0.8977, 0.9373], ["O", 0.0515, 0.3202, 0.7719], ["O", 0.9325, 0.5027, 0.7071], ["Hf", 0.1935, 0.3305, 0.7405], ["O", 0.0092, 0.3393, 0.8355], ["O", 0.2494, 0.5464, 0.7313], ["Hf", 0.4668, 0.4293, 0.8741], ["O", 0.9956, 0.9833, 0.6461], ["O", 0.33, 0.4154, 0.9035], ["O", 0.442, 0.7257, 0.796], ["O", 0.2312, 0.6279, 0.8647], ["O", 0.8247, 0.9782, 0.6971], ["Y", 0.6093, 0.2036, 0.7389], ["O", 0.0838, 0.1016, 0.7353], ["O", 0.6154, 0.418, 0.7261], ["O", 0.8212, 0.6761, 0.9628]]}, "structure_after_r2scan": {"lattice_angstrom": [[9.228, 5.328, 0.0], [-9.228, 5.328, 0.0], [0.0, 0.0, 44.932]], "sites_fractional": [["Si", 0.9965, 0.4984, 0.6098], ["Si", 0.1612, 0.83, 0.6072], ["Si", 0.9949, 0.9938, 0.6106], ["Si", 0.1628, 0.3339, 0.6117], ["Si", 0.3294, 0.6685, 0.6105], ["Si", 0.3293, 0.1663, 0.6101], ["Si", 0.4992, 0.5015, 0.6119], ["Si", 0.6644, 0.836, 0.6092], ["Si", 0.4999, 0.9982, 0.6092], ["Si", 0.6659, 0.3329, 0.6115], ["Si", 0.8317, 0.6649, 0.6101], ["Si", 0.8329, 0.1644, 0.6104], ["C", 0.1628, 0.6642, 0.5954], ["C", 0.3323, 0.0004, 0.5962], ["C", 0.1629, 0.1657, 0.5974], ["C", 0.3316, 0.5, 0.5975], ["C", 0.4967, 0.8325, 0.5954], ["C", 0.4978, 0.3331, 0.5974], ["C", 0.6648, 0.6666, 0.5969], ["C", 0.8329, 0.9998, 0.5957], ["C", 0.6659, 0.1659, 0.5968], ["C", 0.8305, 0.4983, 0.5961], ["C", 0.9962, 0.8312, 0.595], ["C", 0.9981, 0.3326, 0.5964], ["Si", 0.1657, 0.6655, 0.5537], ["Si", 0.3336, 0.0004, 0.5538], ["Si", 0.1658, 0.1667, 0.5545], ["Si", 0.3331, 0.4998, 0.5547], ["Si", 0.4993, 0.8331, 0.5538], ["Si", 0.4996, 0.3335, 0.5546], ["Si", 0.6661, 0.6663, 0.5544], ["Si", 0.8336, 0.0002, 0.554], ["Si", 0.6668, 0.1666, 0.5543], ["Si", 0.8328, 0.4996, 0.5542], ["Si", 0.9987, 0.8327, 0.5536], ["Si", 0.9997, 0.3331, 0.5543], ["C", 0.1667, 0.5, 0.54], ["C", 0.3333, 0.8333, 0.54], ["C", 0.1667, 1.0, 0.54], ["C", 0.3333, 0.3333, 0.54], ["C", 0.5, 0.6667, 0.54], ["C", 0.5, 0.1667, 0.54], ["C", 0.6667, 0.5, 0.54], ["C", 0.8333, 0.8333, 0.54], ["C", 0.6667, 1.0, 0.54], ["C", 0.8333, 0.3333, 0.54], ["C", 0.0, 0.6667, 0.54], ["C", 0.0, 0.1667, 0.54], ["Si", 0.1667, 0.5, 0.4978], ["Si", 0.3333, 0.8333, 0.4978], ["Si", 0.1667, 1.0, 0.4978], ["Si", 0.3333, 0.3333, 0.4978], ["Si", 0.5, 0.6667, 0.4978], ["Si", 0.5, 0.1667, 0.4978], ["Si", 0.6667, 0.5, 0.4978], ["Si", 0.8333, 0.8333, 0.4978], ["Si", 0.6667, 1.0, 0.4978], ["Si", 0.8333, 0.3333, 0.4978], ["Si", 0.0, 0.6667, 0.4978], ["Si", 0.0, 0.1667, 0.4978], ["C", 0.1667, 0.6667, 0.4838], ["C", 0.3333, 0.0, 0.4838], ["C", 0.1667, 0.1667, 0.4838], ["C", 0.3333, 0.5, 0.4838], ["C", 0.5, 0.8333, 0.4838], ["C", 0.5, 0.3333, 0.4838], ["C", 0.6667, 0.6667, 0.4838], ["C", 0.8333, 0.0, 0.4838], ["C", 0.6667, 0.1667, 0.4838], ["C", 0.8333, 0.5, 0.4838], ["C", 0.0, 0.8333, 0.4838], ["C", 0.0, 0.3333, 0.4838], ["Si", 0.1667, 0.6667, 0.4418], ["Si", 0.3333, 0.0, 0.4418], ["Si", 0.1667, 0.1667, 0.4418], ["Si", 0.3333, 0.5, 0.4418], ["Si", 0.5, 0.8333, 0.4418], ["Si", 0.5, 0.3333, 0.4418], ["Si", 0.6667, 0.6667, 0.4418], ["Si", 0.8333, 0.0, 0.4418], ["Si", 0.6667, 0.1667, 0.4418], ["Si", 0.8333, 0.5, 0.4418], ["Si", 0.0, 0.8333, 0.4418], ["Si", 0.0, 0.3333, 0.4418], ["C", 1.0, 0.5, 0.4279], ["C", 0.1667, 0.8333, 0.4279], ["C", 0.0, 0.0, 0.4279], ["C", 0.1667, 0.3333, 0.4279], ["C", 0.3333, 0.6667, 0.4279], ["C", 0.3333, 0.1667, 0.4279], ["C", 0.5, 0.5, 0.4279], ["C", 0.6667, 0.8333, 0.4279], ["C", 0.5, 1.0, 0.4279], ["C", 0.6667, 0.3333, 0.4279], ["C", 0.8333, 0.6667, 0.4279], ["C", 0.8333, 0.1667, 0.4279], ["Si", 1.0, 0.5, 0.3858], ["Si", 0.1667, 0.8333, 0.3858], ["Si", 0.0, 0.0, 0.3858], ["Si", 0.1667, 0.3333, 0.3858], ["Si", 0.3333, 0.6667, 0.3858], ["Si", 0.3333, 0.1667, 0.3858], ["Si", 0.5, 0.5, 0.3858], ["Si", 0.6667, 0.8333, 0.3858], ["Si", 0.5, 1.0, 0.3858], ["Si", 0.6667, 0.3333, 0.3858], ["Si", 0.8333, 0.6667, 0.3858], ["Si", 0.8333, 0.1667, 0.3858], ["C", 0.1667, 0.6667, 0.3717], ["C", 0.3333, 0.0, 0.3717], ["C", 0.1667, 0.1667, 0.3717], ["C", 0.3333, 0.5, 0.3717], ["C", 0.5, 0.8333, 0.3717], ["C", 0.5, 0.3333, 0.3717], ["C", 0.6667, 0.6667, 0.3717], ["C", 0.8333, 0.0, 0.3717], ["C", 0.6667, 0.1667, 0.3717], ["C", 0.8333, 0.5, 0.3717], ["C", 0.0, 0.8333, 0.3717], ["C", 0.0, 0.3333, 0.3717], ["H", 0.1667, 0.6667, 0.3479], ["H", 0.3333, 0.0, 0.3479], ["H", 0.1667, 0.1667, 0.3479], ["H", 0.3333, 0.5, 0.3479], ["H", 0.5, 0.8333, 0.3479], ["H", 0.5, 0.3333, 0.3479], ["H", 0.6667, 0.6667, 0.3479], ["H", 0.8333, 0.0, 0.3479], ["H", 0.6667, 0.1667, 0.3479], ["H", 0.8333, 0.5, 0.3479], ["H", 0.0, 0.8333, 0.3479], ["H", 0.0, 0.3333, 0.3479], ["Si", 0.0025, 0.4984, 0.9984], ["Si", 0.1653, 0.8289, 0.9999], ["Si", 0.0034, 0.9989, 0.9993], ["Si", 0.1703, 0.3318, 0.9988], ["Si", 0.3326, 0.6684, 0.9994], ["Si", 0.3362, 0.1677, 0.9982], ["Si", 0.5003, 0.5016, 0.9992], ["Si", 0.6722, 0.8361, 0.9994], ["Si", 0.5023, 0.003, 0.0088], ["Si", 0.6686, 0.3354, 0.9977], ["Si", 0.8321, 0.6656, 0.9994], ["Si", 0.8418, 0.1684, 0.9997], ["C", 0.1675, 0.6657, 0.014], ["C", 0.333, 0.9991, 0.0139], ["C", 0.1689, 0.1652, 0.0134], ["C", 0.3346, 0.5022, 0.0133], ["C", 0.5033, 0.8345, 0.0134], ["C", 0.5019, 0.3346, 0.0128], ["C", 0.6673, 0.6682, 0.0136], ["C", 0.8367, 0.0002, 0.0136], ["C", 0.6718, 0.1692, 0.0134], ["C", 0.835, 0.5004, 0.0129], ["C", 0.0003, 0.832, 0.0137], ["C", 0.0039, 0.3337, 0.0139], ["Si", 0.1658, 0.6653, 0.0557], ["Si", 0.3322, 0.9998, 0.0567], ["Si", 0.1669, 0.1667, 0.0554], ["Si", 0.3327, 0.4998, 0.0554], ["Si", 0.5004, 0.8327, 0.0568], ["Si", 0.5003, 0.3342, 0.0551], ["Si", 0.6672, 0.6669, 0.0557], ["Si", 0.8347, 1.0, 0.0557], ["Si", 0.6683, 0.1681, 0.0566], ["Si", 0.8335, 0.5004, 0.0551], ["Si", 0.9995, 0.8325, 0.0557], ["Si", 0.0013, 0.3334, 0.0555], ["C", 0.1667, 0.5, 0.0699], ["C", 0.3333, 0.8333, 0.0699], ["C", 0.1667, 1.0, 0.0699], ["C", 0.3333, 0.3333, 0.0699], ["C", 0.5, 0.6667, 0.0699], ["C", 0.5, 0.1667, 0.0699], ["C", 0.6667, 0.5, 0.0699], ["C", 0.8333, 0.8333, 0.0699], ["C", 0.6667, 1.0, 0.0699], ["C", 0.8333, 0.3333, 0.0699], ["C", 0.0, 0.6667, 0.0699], ["C", 0.0, 0.1667, 0.0699], ["Si", 0.1667, 0.5, 0.1121], ["Si", 0.3333, 0.8333, 0.1121], ["Si", 0.1667, 1.0, 0.1121], ["Si", 0.3333, 0.3333, 0.1121], ["Si", 0.5, 0.6667, 0.1121], ["Si", 0.5, 0.1667, 0.1121], ["Si", 0.6667, 0.5, 0.1121], ["Si", 0.8333, 0.8333, 0.1121], ["Si", 0.6667, 1.0, 0.1121], ["Si", 0.8333, 0.3333, 0.1121], ["Si", 0.0, 0.6667, 0.1121], ["Si", 0.0, 0.1667, 0.1121], ["C", 0.1667, 0.6667, 0.1261], ["C", 0.3333, 0.0, 0.1261], ["C", 0.1667, 0.1667, 0.1261], ["C", 0.3333, 0.5, 0.1261], ["C", 0.5, 0.8333, 0.1261], ["C", 0.5, 0.3333, 0.1261], ["C", 0.6667, 0.6667, 0.1261], ["C", 0.8333, 0.0, 0.1261], ["C", 0.6667, 0.1667, 0.1261], ["C", 0.8333, 0.5, 0.1261], ["C", 0.0, 0.8333, 0.1261], ["C", 0.0, 0.3333, 0.1261], ["Si", 0.1667, 0.6667, 0.1681], ["Si", 0.3333, 0.0, 0.1681], ["Si", 0.1667, 0.1667, 0.1681], ["Si", 0.3333, 0.5, 0.1681], ["Si", 0.5, 0.8333, 0.1681], ["Si", 0.5, 0.3333, 0.1681], ["Si", 0.6667, 0.6667, 0.1681], ["Si", 0.8333, 0.0, 0.1681], ["Si", 0.6667, 0.1667, 0.1681], ["Si", 0.8333, 0.5, 0.1681], ["Si", 0.0, 0.8333, 0.1681], ["Si", 0.0, 0.3333, 0.1681], ["C", 1.0, 0.5, 0.182], ["C", 0.1667, 0.8333, 0.182], ["C", 0.0, 0.0, 0.182], ["C", 0.1667, 0.3333, 0.182], ["C", 0.3333, 0.6667, 0.182], ["C", 0.3333, 0.1667, 0.182], ["C", 0.5, 0.5, 0.182], ["C", 0.6667, 0.8333, 0.182], ["C", 0.5, 1.0, 0.182], ["C", 0.6667, 0.3333, 0.182], ["C", 0.8333, 0.6667, 0.182], ["C", 0.8333, 0.1667, 0.182], ["Si", 1.0, 0.5, 0.2241], ["Si", 0.1667, 0.8333, 0.2241], ["Si", 0.0, 0.0, 0.2241], ["Si", 0.1667, 0.3333, 0.2241], ["Si", 0.3333, 0.6667, 0.2241], ["Si", 0.3333, 0.1667, 0.2241], ["Si", 0.5, 0.5, 0.2241], ["Si", 0.6667, 0.8333, 0.2241], ["Si", 0.5, 1.0, 0.2241], ["Si", 0.6667, 0.3333, 0.2241], ["Si", 0.8333, 0.6667, 0.2241], ["Si", 0.8333, 0.1667, 0.2241], ["C", 0.1667, 0.6667, 0.2382], ["C", 0.3333, 0.0, 0.2382], ["C", 0.1667, 0.1667, 0.2382], ["C", 0.3333, 0.5, 0.2382], ["C", 0.5, 0.8333, 0.2382], ["C", 0.5, 0.3333, 0.2382], ["C", 0.6667, 0.6667, 0.2382], ["C", 0.8333, 0.0, 0.2382], ["C", 0.6667, 0.1667, 0.2382], ["C", 0.8333, 0.5, 0.2382], ["C", 0.0, 0.8333, 0.2382], ["C", 0.0, 0.3333, 0.2382], ["H", 0.1667, 0.6667, 0.262], ["H", 0.3333, 0.0, 0.262], ["H", 0.1667, 0.1667, 0.262], ["H", 0.3333, 0.5, 0.262], ["H", 0.5, 0.8333, 0.262], ["H", 0.5, 0.3333, 0.262], ["H", 0.6667, 0.6667, 0.262], ["H", 0.8333, 0.0, 0.262], ["H", 0.6667, 0.1667, 0.262], ["H", 0.8333, 0.5, 0.262], ["H", 0.0, 0.8333, 0.262], ["H", 0.0, 0.3333, 0.262], ["O", 0.1557, 0.3348, 0.6486], ["O", 0.8376, 0.1646, 0.6471], ["O", 0.6158, 0.6504, 0.8517], ["Y", 0.4894, 0.7363, 0.7459], ["Y", 0.5239, 0.3421, 0.6809], ["Y", 0.006, 0.675, 0.6787], ["Y", 0.5842, 0.13, 0.8718], ["O", 0.9903, 0.6116, 0.848], ["O", 0.0349, 0.1469, 0.9099], ["O", 0.4331, 0.1286, 0.7696], ["O", 0.6151, 0.9718, 0.8422], ["O", 0.8642, 0.7053, 0.7097], ["O", 0.9819, 0.6687, 0.9045], ["O", 0.8348, 0.8298, 0.9134], ["O", 0.0327, 0.2866, 0.7078], ["O", 0.7035, 0.0657, 0.9148], ["Y", 0.6436, 0.9805, 0.6829], ["Hf", 0.8663, 0.0301, 0.9309], ["O", 0.009, 0.4915, 0.9627], ["O", 0.3443, 0.6908, 0.9633], ["O", 0.5121, 0.7088, 0.9117], ["Y", 0.4264, 0.9464, 0.8018], ["O", 0.6775, 0.3256, 0.9623], ["Y", 0.8878, 0.086, 0.7464], ["O", 0.7961, 0.3276, 0.8783], ["Hf", 0.7592, 0.5942, 0.7476], ["Y", 0.0871, 0.1445, 0.6805], ["O", 0.5444, 0.7244, 0.6979], ["Hf", 0.915, 0.3311, 0.6787], ["O", 0.3753, 0.3744, 0.8345], ["Y", 0.4944, 0.3236, 0.7997], ["O", 0.9125, 0.7782, 0.822], ["O", 0.4189, 0.8987, 0.8919], ["O", 0.1617, 0.9524, 0.9068], ["Y", 0.2442, 0.9933, 0.7401], ["O", 0.1213, 0.5622, 0.797], ["Y", 0.3454, 0.5431, 0.6782], ["O", 0.7286, 0.2044, 0.6974], ["O", 0.2176, 0.8464, 0.7748], ["Y", 0.7613, 0.7763, 0.6781], ["O", 0.1985, 0.8564, 0.7006], ["O", 0.4466, 0.2294, 0.8848], ["Hf", 0.0127, 0.8138, 0.9348], ["O", 0.2476, 0.8658, 0.8321], ["Y", 0.0213, 0.4682, 0.7526], ["Y", 0.1934, 0.7985, 0.8769], ["Hf", 0.3251, 0.9847, 0.6679], ["O", 0.6631, 0.8504, 0.6449], ["O", 0.9381, 0.6165, 0.7669], ["Y", 0.2494, 0.1777, 0.9218], ["O", 0.3228, 0.3363, 0.6985], ["O", 0.3367, 0.154, 0.9629], ["O", 0.4938, 0.993, 0.6469], ["O", 0.0451, 0.4227, 0.9073], ["Y", 0.2214, 0.4311, 0.8088], ["O", 0.9921, 0.496, 0.6467], ["O", 0.6945, 0.7412, 0.7545], ["O", 0.3231, 0.1556, 0.6482], ["O", 0.6691, 0.5302, 0.79], ["Y", 0.8364, 0.682, 0.8676], ["O", 0.6662, 0.3336, 0.6476], ["Y", 0.7974, 0.1645, 0.8132], ["O", 0.8135, 0.9986, 0.7906], ["Y", 0.4818, 0.7556, 0.8618], ["Y", 0.7047, 0.7613, 0.8042], ["O", 0.5844, 0.1849, 0.8225], ["O", 0.1598, 0.8258, 0.964], ["O", 0.1598, 0.8318, 0.6437], ["Hf", 0.01, 0.4459, 0.8654], ["O", 0.6588, 0.5336, 0.9006], ["O", 0.8378, 0.6672, 0.6465], ["O", 0.5057, 0.5171, 0.963], ["Hf", 0.6473, 0.6524, 0.9332], ["Hf", 0.0623, 0.7158, 0.8051], ["O", 0.5006, 0.5024, 0.6491], ["O", 0.3228, 0.6756, 0.6463], ["O", 0.8104, 0.2488, 0.7653], ["O", 0.9958, 0.9873, 0.9624], ["O", 0.8509, 0.1674, 0.9634], ["Y", 0.2376, 0.5001, 0.9315], ["O", 0.1833, 0.33, 0.9629], ["O", 0.6715, 0.8432, 0.9622], ["O", 0.3624, 0.3942, 0.7734], ["Y", 0.8374, 0.3365, 0.9309], ["O", 0.4248, 0.1196, 0.7027], ["O", 0.5734, 0.9634, 0.7345], ["Y", 0.5026, 0.8825, 0.9343], ["O", 0.079, 0.3009, 0.7697], ["O", 0.9571, 0.4938, 0.7069], ["Hf", 0.235, 0.3365, 0.7391], ["O", 0.0094, 0.3106, 0.8351], ["O", 0.2713, 0.5419, 0.7301], ["Hf", 0.4737, 0.4197, 0.8743], ["O", 0.9888, 0.9791, 0.6469], ["O", 0.3344, 0.4029, 0.9031], ["O", 0.4733, 0.7509, 0.7973], ["O", 0.2406, 0.6077, 0.8652], ["O", 0.8465, 0.9928, 0.6995], ["Y", 0.617, 0.1926, 0.7383], ["O", 0.1192, 0.1061, 0.733], ["O", 0.6304, 0.409, 0.7263], ["O", 0.8232, 0.6733, 0.9625]]}, "definitions": "The barrier for holes is the channel's valence edge less the insulator's, and that for electrons is the insulator's conduction edge less the channel's. By our own rule, the glass's valence edge passes over one filled level for every 20 anions, which in oxides usually puts it 0.2 to 0.7 eV under the highest, and with nitrogen can put it further. Its conduction edge passes over up to as many empty levels that are spread over fewer than ten atoms.", "run_times": ["r²SCAN and HSE06 on the channel's crystal (8 atoms): 8 s on 16 vCPUs (Intel Xeon).", "melt, quench and vibrations of the glass with PET-MAD, 6 runs (98 atoms): 1,055 to 2,148 s each on 4 vCPUs (AMD EPYC, Intel Xeon).", "r²SCAN relaxation of the glass in the DFT code, 6 runs (98 atoms): 150 to 453 s each on 16 vCPUs (AMD EPYC, Intel Xeon).", "levels of the glass in the DFT code, once with HSE06 and twice with dielectric-dependent PBE0, 6 runs (98 atoms): 297 to 705 s each on 16 vCPUs (AMD EPYC, Intel Xeon).", "melt and quench of the insulator on the channel with PET-MAD, 10 runs (270 atoms): 966 to 1,802 s each on 16 vCPUs (AMD EPYC, Intel Xeon).", "r²SCAN relaxation of the stack in the DFT code, 10 runs (366 atoms): 234 to 799 s each on 16 vCPUs (AMD EPYC, Intel Xeon)."]}